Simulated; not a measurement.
{"formula": "C10H24Br6Ga2P2", "space_group": "P-1", "property": "relaxed structure and formation energy", "method": {"name": "r²SCAN+rVV10", "program": "dft", "known_error": "On molecular and organic crystals with hydrogen in our tests, none with a Hubbard U, it put 14 formation energies 0.1 eV per atom below their measured enthalpies, and made volumes 5% too small, on average. Its competing phases and elements may have used any of our builds. Put on one zero, their energies agreed within 0.13 meV per atom in nine of ten, but about one magnetic run in fifty ended in another state."}, "notes": ["The hull is built from a list of measured and predicted phases of these elements, in the same method. Most of those were relaxed by a learned potential and then loosely by DFT, which in a few left the potential's cell as it was.", "The formation energy leaves out zero-point energy, which matters with so much hydrogen.", "The cohesive energy is relative to free atoms, and not to free molecules.", "The groups are judged by their atoms' distances, and leave out bonds to metals.", "A label such as C1 counts that element's sites, in the structure's order.", "Our list of phases has no other structure of this formula, so none was compared.", "In a crystal of molecules, the gap in r²SCAN+rVV10 was typically 35 to 45% narrower than by G₀W₀ in our tests."], "values": {"formation_energy_eV_per_atom": -0.354, "energy_above_hull_meV_per_atom": 3, "cohesive_energy_eV_per_atom": 3.88, "band_gap_eV": 4.58, "gap_is_direct": true, "least_direct_gap_eV": 4.58, "density_g_per_cm3": 2.44, "volume_Å3_per_atom": 12.77, "magnetic_order": "none", "covalent_groups_of_non_metals_per_formula_unit": {"C10H24P2": 1}, "dimensions_of_bonding": 0, "is_polar": false, "nearest_neighbours_Å": {"C–H": 1.09, "C–P": 1.81, "Ga–Br": 2.32}, "neighbours": {"Ga": "3 Br (1 at 2.32 and 2 at 2.34 Å) and 1 P at 2.35 Å [GaBr₃P tetrahedron, angles 103 to 114°]", "C1, C2 and C4": "2 H at 1.09 to 1.10 Å (107 to 108° apart), 1 C at 1.53 Å and 1 P at 1.81 to 1.82 Å (C–C–P 112 to 114°)", "C3 and C5": "3 H at 1.09 Å and 1 C at 1.53 Å", "P": "3 C (2 at 1.81 and 1 at 1.82 Å) and 1 Ga at 2.35 Å", "H1, H2, H3, H4, H5, H6, H7, H8, H9, H10, H11 and H12": "1 C at 1.09 to 1.10 Å", "Br1, Br2 and Br3": "1 Ga at 2.32 to 2.34 Å"}, "lowest_mixture_of_other_formulas": [{"formula": "C4H12PBr", "space_group": "P6_3mc", "share_of_atoms": 0.614, "formation_energy_eV_per_atom": -0.288}, {"formula": "CH4", "space_group": "I-43m", "share_of_atoms": 0.171, "formation_energy_eV_per_atom": -0.258, "structure_is_from": "the Materials Project"}, {"formula": "GaBr3", "space_group": "P2_1/c", "share_of_atoms": 0.136, "formation_energy_eV_per_atom": -0.912, "structure_is_from": "the Materials Project"}, {"formula": "C", "share_of_atoms": 0.057}, {"formula": "GaP", "space_group": "F-43m", "share_of_atoms": 0.023, "formation_energy_eV_per_atom": -0.515, "structure_is_from": "the Materials Project"}], "energy_above_that_mixture_meV_per_atom": 3}, "measured": ["Measured at 120 K: a = 7.400 Å, b = 7.469 Å, c = 10.805 Å, α = 85.62°, β = 88.09° and γ = 77.46° (Cheng et al., Inorganic chemistry, 2007; COD 4339909). The relaxed volume is 3.3% smaller. In the measured cell, the relaxed fractional coordinates put every atom but H within 0.17 Å of its measured place, and every H within 0.27 Å. A measured place of H is often rough, above all where it was found with X-rays, which hardly see H and put it too near the atom that it is bonded to.", "Measured: volume 13.21 Å³/atom (120 K, diffraction)."], "structure": {"cell": {"a": 7.219, "b": 7.414, "c": 10.694, "alpha": 85.33, "beta": 88.46, "gamma": 80.19}, "sites": [["Ga", "2i", 0.1707, 0.2834, 0.2641], ["C", "2i", 0.0504, 0.0601, 0.8284], ["C", "2i", 0.0519, 0.0209, 0.5573], ["C", "2i", 0.2153, 0.9075, 0.8631], ["C", "2i", 0.2933, 0.8105, 0.3214], ["C", "2i", 0.4102, 0.7751, 0.2022], ["P", "2i", 0.0893, 0.9891, 0.2991], ["H", "2i", 0.0469, 0.9161, 0.0923], ["H", "2i", 0.0883, 0.159, 0.546], ["H", "2i", 0.097, 0.1909, 0.8014], ["H", "2i", 0.1819, 0.9226, 0.5733], ["H", "2i", 0.1685, 0.7794, 0.8969], ["H", "2i", 0.2443, 0.6863, 0.362], ["H", "2i", 0.2954, 0.9499, 0.9375], ["H", "2i", 0.3113, 0.878, 0.7841], ["H", "2i", 0.3347, 0.7162, 0.133], ["H", "2i", 0.3776, 0.8553, 0.3926], ["H", "2i", 0.4521, 0.9008, 0.1587], ["H", "2i", 0.4625, 0.3233, 0.7749], ["Br", "2i", 0.0974, 0.5229, 0.6685], ["Br", "2i", 0.2512, 0.3402, 0.0547], ["Br", "2i", 0.4215, 0.2941, 0.3958]], "relaxed_in": "r²SCAN+rVV10", "before_relaxation": {"source": "a measured one from the Crystallography Open Database", "space_group": "P-1", "cell": {"a": 7.4, "b": 7.469, "c": 10.805, "alpha": 85.62, "beta": 88.09, "gamma": 77.46}, "sites": [["Ga", "2i", 0.1668, 0.2763, 0.2676], ["C", "2i", 0.0443, 0.0601, 0.8248], ["C", "2i", 0.0486, 0.0212, 0.5573], ["C", "2i", 0.2127, 0.9071, 0.858], ["C", "2i", 0.2919, 0.7988, 0.3207], ["C", "2i", 0.4141, 0.768, 0.2052], ["P", "2i", 0.0907, 0.9851, 0.3012], ["H", "2i", 0.0369, 0.9196, 0.1006], ["H", "2i", 0.0773, 0.1446, 0.5428], ["H", "2i", 0.0871, 0.1752, 0.8021], ["H", "2i", 0.1672, 0.9305, 0.5683], ["H", "2i", 0.1718, 0.7934, 0.884], ["H", "2i", 0.2501, 0.6841, 0.3463], ["H", "2i", 0.2789, 0.9427, 0.926], ["H", "2i", 0.2955, 0.887, 0.7853], ["H", "2i", 0.3463, 0.7267, 0.1405], ["H", "2i", 0.3669, 0.8246, 0.3888], ["H", "2i", 0.4489, 0.8834, 0.1754], ["H", "2i", 0.474, 0.3258, 0.7748], ["Br", "2i", 0.0981, 0.5228, 0.6659], ["Br", "2i", 0.2433, 0.3304, 0.0618], ["Br", "2i", 0.412, 0.2757, 0.3965]]}}, "notes_on_the_results": {"notes": ["DFT reaches this structure both by itself and after a learned potential has taken the relaxation's first steps. No distortion of lower symmetry was looked for, except any that an order of spins or orbitals brings, so the crystal may be unstable against one.", "The strongest bonds, judged by their lengths, form separate Ga₂C₁₀P₂H₂₄Br₆ groups, and the shortest contact between those is H–H at 2.30 Å. Between atoms other than H it is C–Br at 3.66 Å.", "The formation energy is relative to α-Ga, graphite, black P (measured enthalpies usually start from red P or else from white P, which lies higher), H₂ molecules and solid Br₂.", "No moments survive from a start with parallel spins.", "The band gap is direct, at the zone-boundary point k = (0, 0.5, 0). Here k is in the reciprocal axes of the conventional cell."]}, "run_times": {"relaxation_and_ground_state": ["The learned potential PET-MAD, first guess at the structure, which DFT may not use (44 atoms): 27 s on 4 vCPUs (AMD EPYC).", "r²SCAN+rVV10 single point, 2 runs (44 atoms, 18 k-points, spin-polarised): 12 to 13 s each on 16 vCPUs (AMD EPYC).", "r²SCAN+rVV10 relaxation, 5 runs (44 atoms): from 6 s (18 k-points, 2 steps) to 31 s (18 k-points, 10 steps) on 16 vCPUs (AMD EPYC), summing to 84 s.", "r²SCAN+rVV10 single point with band energies, 3 runs (44 atoms, 18 k-points): from 9 s (bands at 15 k-points) to 19 s (bands at 89 k-points) on 16 vCPUs (AMD EPYC), summing to 41 s.", "Together these used 42 vCPU-minutes."]}}